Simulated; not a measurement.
{"formula": "Al4SbAs3", "space_group": "P-43m", "property": "surface energy and band edges", "of": {"face": "(1 0 0)", "termination": "half a plane of SbAs, with 2 Al at 1.50 Å beneath it as cut"}, "method": {"name": "r²SCAN+rVV10 on a slab, with HSE06 for the band edges that are marked so", "program": "dft", "known_error": "In our tests on ten faces, ionisation energies were on average 0.4 eV off in HSE06 and 0.8 in r²SCAN, and up to 1.1 and 1.7 too low (MgO), and seven faces' affinities 0.3 and 0.4 eV off on average, and up to 0.9 and 1.2; the surface energy is untested."}, "notes": ["The band edges are the crystal's own, and leave out the face's states in the gap.", "The cut leaves half of one plane on each side, and a face that ends in a whole plane can have very different values.", "The cut breaks 6.0 Al–As (2.48 Å) and 6.0 Al–Sb (2.60 Å) bonds per nm², for the two new faces together.", "The slab is bare and stoichiometric. A learned potential (PET-OMat) chose its cut and starting positions, from which r²SCAN+rVV10 relaxed it, with its middle held. A reconstruction may have been missed.", "The remaining notes are on the crystal's structure and ground state.", "Without spin–orbit coupling, a narrow gap in r²SCAN+rVV10 of a compound of Sb, Te, Hg or Tl can be too wide as well as too narrow.", "With spin–orbit coupling a gap in r²SCAN+rVV10 is usually too narrow, so it needn't be nearer the real one than the gap without."], "caution": "Some of these results are doubtful; see the notes after them.", "structure": {"cell": {"a": 5.79}, "sites": [["Al", "4e", 0.2591, 0.2591, 0.2591], ["Sb", "1a", 0, 0, 0], ["As", "3c", 0, 0.5, 0.5]], "relaxed_in": "r²SCAN+rVV10", "starting_structure": "an ordered model of a disordered alloy, made by putting other elements into a structure from the Materials Project or the Crystallography Open Database and relaxing it with the learned potential PET-OMat", "slab": {"atoms": 64, "thickness_A": 23.2, "surface_cell": {"a": 5.79, "b": 11.58, "gamma": 90.0}}}, "values": {"surface_energy_J_per_m2": 1.2, "ionisation_energy_eV": 5.56, "electron_affinity_eV": 4.51, "ionisation_energy_hse06_eV": 5.73, "electron_affinity_hse06_eV": 4.37, "gap_at_face_eV": 0.85, "filled_surface_states_above_valence_top_eV": 0.21, "tensile_surface_stress_averaged_over_directions_N_per_m": 1.5, "outer_atoms_move_out_from_slab_middle_A": {"Sb": 0.17, "As": -0.04}}, "ground_state": {"method": "r²SCAN+rVV10", "program": "dft", "energy_above_hull_meV_per_atom": 30, "magnetic_order": "none"}, "notes_on_the_results": {"notes": ["Relaxing forms new Sb–As bonds of 2.72 Å.", "It moves Al atoms by up to 1.1 Å, so the values are of a face that has rearranged, and may no longer end as it was cut.", "The values leave out spin–orbit coupling, which takes the crystal's gap from 1.06 to 0.92 eV, and can move both band edges.", "Another cut of this face gives 1.16 J/m², as the mean of its two sides."]}, "run_times": {"this_property": ["The learned potential PET-OMat, first guess at the structure, which DFT may not use (8 atoms): 10 s on 4 vCPUs (Intel Xeon).", "The learned potential PET-OMat, screening and relaxations of candidate slabs, 3 runs (at most 128 atoms): from 56 s (1 face) to 4.5 min (9 faces) on 16 vCPUs (AMD EPYC), summing to 6.5 min.", "r²SCAN+rVV10 single point, 23 runs: from 12 s (24 atoms, 12 k-points, cell with vacuum) to 3.6 min (64 atoms, 50 k-points, cell with vacuum) on 16 vCPUs (AMD EPYC), summing to 18 min.", "r²SCAN+rVV10 single point, 7 runs: from 10 s (8 atoms, 72 k-points) to 86 s (8 atoms, 1,300 k-points) on 4 vCPUs (AMD EPYC), summing to 3.2 min.", "r²SCAN+rVV10 relaxation in a fixed cell, 10 runs (cell with vacuum): from 17 s (24 atoms, 6 k-points, 4 steps) to 2.1 min (96 atoms, 4 k-points, 8 steps) on 16 vCPUs (AMD EPYC), summing to 8.0 min.", "r²SCAN+rVV10 single point with band energies, 5 runs (cell with vacuum): from 48 s (40 atoms, 12 k-points, bands at 22 k-points) to 3.5 min (96 atoms, 9 k-points, bands at 12 k-points) on 16 vCPUs (AMD EPYC), summing to 9.2 min.", "r²SCAN+rVV10 single point with band energies, 2 runs (8 atoms, bands at 1 k-point): 5 s (32 k-points) and 8 s (5×5×5 k-mesh) on 4 vCPUs (AMD EPYC).", "HSE06 single point with band energies (8 atoms, 5×5×5 k-mesh, bands at 1 k-point): 22 s on 16 vCPUs (AMD EPYC).", "HSE06 single point, 4 runs (6 k-points, cell with vacuum): from 3.5 min (24 atoms) to 27 min (48 atoms) on 16 vCPUs (AMD EPYC), summing to 68 min.", "HSE06 single point (64 atoms, 4 k-points, cell with vacuum): 1.9 h on 32 vCPUs (AMD EPYC).", "Together these used 90 vCPU-hours.", "These runs were for 6 cuts of its faces together."]}}